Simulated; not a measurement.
{"formula": "Cr2Pt9Sb", "space_group": "P4/mmm", "property": "Mössbauer parameters", "of": {"nucleus": "121Sb"}, "method": {"name": "r²SCAN", "program": "dft", "known_error": "In our tests its isomer shifts missed 16 measured ones by 0.5 mm/s on average, and its quadrupole couplings missed 83 measured ones of various elements, three of them Sb's, by 10% in the median."}, "notes": ["The parameters are for atoms at rest. Velocities are for the γ ray of 37.13 keV. The coupling is eQVzz, for the ground level's tabulated quadrupole moment Q of −543 mb (Stone, IAEA, INDC(NDS)-0833, 2021).", "The hyperfine field rests on the calculated magnetic order, leaves out its orbital and dipolar parts, and isn't given as a value. At Sb in Pd₂MnSb it was 15% too large (Phys. Rev. C 13, OSTI 7362589).", "The isomer shift is against InSb, from the density at the nucleus by a straight line that is fitted to the measured shifts of 16 sites. In our tests that line put InSb itself at +0.47 mm/s, and not at zero. How well it ranks similar crystals hasn't been tested.", "Spin–orbit coupling is left out, which can move the gradients at and beside Pt and Sb. In our tests it moved some heavy elements' by next to nothing, and Bi's in Bi₂Se₃ by over half.", "The gradients are those of the magnetic state, whose order, uneven filling of the orbitals or slight distortion can give a site a gradient or an asymmetry that the structure's symmetry forbids.", "The remaining notes are on the crystal's structure and ground state.", "r²SCAN puts the magnetic metals Cr, Fe and Co too low in energy beside many of their compounds, so one that has been made can seem unstable, most of all where that element is among its competing phases.", "r²SCAN can give a metal moments that are too large, or that the real one lacks, and can choose the wrong order."], "caution": "The crystal's structure or ground state is in some doubt; see the notes after the results.", "structure": {"cell": {"a": 3.944, "c": 11.897}, "sites": [["Cr", "2g", 0, 0, 0.3421], ["Pt", "1c", 0.5, 0.5, 0], ["Pt", "2e", 0, 0.5, 0.5], ["Pt", "2h", 0.5, 0.5, 0.3377], ["Pt", "4i", 0, 0.5, 0.1763], ["Sb", "1a", 0, 0, 0]], "relaxed_in": "r²SCAN", "starting_structure": "a calculated one from the Alexandria database"}, "values": {"sites": {"Sb": {"isomer_shift_mm_per_s": 0.68, "quadrupole_coupling_mm_per_s": -1.44, "Vzz_1e21_V_per_m2": 3.29, "asymmetry": 0, "Vzz_axis": "along c", "contact_hyperfine_field_T": null}}}, "ground_state": {"method": "r²SCAN", "program": "dft", "energy_above_hull_meV_per_atom": 36, "magnetic_order": "ferromagnetic", "kind_of_order_is_decided_in_this_method": false}, "notes_on_the_results": {"notes": ["At Sb the calculation gives a contact hyperfine field of −11.0 T, counted as positive along the crystal's net spin moment.", "By Löwdin's projections, Sb's valence shell holds 1.67 s and 3.13 p electrons, of which the p orbital along the axis of Vzz holds 1.04 electrons, and the two across it 1.05 each on average. These counts move charge from anions to cations, so they compare only between sites with like neighbours, and to about 0.03 electron. In our tests an imbalance of under 0.2 electron followed the gradient poorly. In a few test crystals an s electron was worth about −19 mm/s of shift, and a p electron +1.", "The remaining notes are on the crystal's structure and ground state.", "The magnetic order is undecided, since the lowest states are too close to rank with confidence."]}, "run_times": {"this_property": ["r²SCAN single point with electric field gradients, 2 runs (12 atoms, spin-polarised): 34 s (1,014 k-points) and 41 s (486 k-points) on 16 vCPUs.", "r²SCAN single point (12 atoms, 648 k-points, spin-polarised): 41 s on 16 vCPUs (Intel Xeon).", "Together these used 31 vCPU-minutes."]}}